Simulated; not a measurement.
{"formula": "Cs2KMnF6", "space_group": "Fm-3m", "property": "relaxed structure and ground state", "method": {"name": "LAK", "program": "VASP 6.6.1", "in_general": "The crystal is relaxed with density functional theory in VASP, a plane-wave PAW code, using LAK, a meta-GGA functional, with spin. DFT starts from a learned potential's guess (PET-MAD or PET-OMat) where that lies near the starting structure, and from the starting structure too where the guess goes far. A few collinear magnetic orders are tried wherever a moment survives, and the relaxation keeps the starting symmetry unless such an order lowers it. All this is at 0 K, for perfectly ordered crystals, without zero-point energy, spin–orbit coupling, a Hubbard U or long-range dispersion forces. VASP gives the energies, forces and stresses, and our own optimiser moves the atoms and the cell, with the stress corrected for the finite cutoff."}, "caution": "Some of these results are doubtful; see the notes after them.", "structure": {"cell": {"a": 9.012}, "sites": [["Cs", "8c", 0.25, 0.25, 0.25], ["K", "4a", 0, 0, 0], ["Mn", "4b", 0.5, 0.5, 0.5], ["F", "24e", 0.2834, 0, 0]], "relaxed_in": "LAK", "starting_structure": "a calculated one from the Materials Project", "before_relaxation": {"space_group": "Fm-3m", "cell": {"a": 9.218}, "sites": [["Cs", "8c", 0.25, 0.25, 0.25], ["K", "4a", 0, 0, 0], ["Mn", "4b", 0.5, 0.5, 0.5], ["F", "24e", 0.2842, 0, 0]]}}, "values": {"volume_Å3_per_atom": 18.3, "density_g_per_cm3": 4.3, "formation_energy_eV_per_atom": -3.163, "band_gap_eV": 1.18, "least_direct_gap_eV": 1.26, "magnetic_order": "ferromagnetic", "net_spin_moment_μB_per_formula_unit": 4.0, "largest_atomic_spin_moment_μB": 3.27}, "notes_on_the_results": {"notes": ["Relaxed Cs₂KMnF₆: space group Fm-3m, 10 atoms in the primitive cell, 18.30 Å³ per atom, 4.30 g/cm³", "Neighbours: Cs has 12 F at 3.20 Å [CsF₁₂ cuboctahedron]. K has 6 F at 2.55 Å [KF₆ octahedron]. Mn has 6 F at 1.95 Å [MnF₆ octahedron]. F has 1 Mn at 1.95 Å, 1 K at 2.55 Å and 4 Cs at 3.20 Å. The shortest Cs–K distance is 3.90 Å and Cs–Mn 3.90 Å.", "Formation energy: −3.163 eV per atom, from bcc Cs (space group Im-3m), bcc K (space group Im-3m), antiferromagnetic δ-Mn (space group Im-3m, not its usual form) and F₂ molecules.", "Magnetism: undecided, since the lowest states are too close to rank with confidence. One has opposed spins and no net moment, and the results here are for another, which is ferromagnetic, with a net moment of 4.00 μB per formula unit (μ₀M = 0.255 T). The moments within atomic spheres, whose radii are about 0.4 of each atom's shortest bond and so grow with it, are Mn 3.27; F 0.05 and 0.01 μB.", "This is the lowest state found from ten collinear starts. On one structure close to the final one, rougher runs with fewer k-points give the states these energies in meV per Mn, by the share of Mn–Mn pairs that are opposed: parallel, 0; all at 6.34 Å, +6.5; half at 6.34 Å, +9.0. With each relaxed and with the full k-points, the best other state lies 0.3 meV per Mn higher. In the rougher runs, an opposed order at +6.5 meV per Mn has a gap in LAK that is 0.07 eV wider than parallel spins'.", "The starting symmetry leaves electrons in a partly filled degenerate level, so strains that split it were tried too, and led to this state.", "Parallel spins gain 310 meV per Mn on leaving the crystal's symmetry, under which the electrons share a degenerate level's orbitals equally. That comes from filling some of those orbitals rather than others, together with the distortion, and mostly from the filling if the atoms hardly move.", "That distortion strains the crystal by up to 2.3% and shifts atoms by up to 0.06 Å, which is averaged out in the structure above. Before that averaging, Mn has 6 F (2 at 1.85 and 4 at 2.01 Å).", "Band gap (LAK): 1.18 eV, indirect, from L to X. Both edges belong to the majority spin. The least direct gap within one spin is 1.26 eV, at X."]}, "run_times": {"this_calculation": ["The learned potential PET-OMat, first guess at the structure, which DFT may not use (10 atoms): 10 s on 4 vCPUs (Intel Xeon).", "VASP, LAK single point, 14 runs (spin-polarised): from 2.4 min (10 atoms, 3×3×3 k-mesh, light settings) to 15 min (20 atoms, 32 k-points, light settings) on 4 vCPUs (AMD EPYC), summing to 95 min.", "VASP, LAK single point, 2 runs (20 atoms, 64 k-points, spin-polarised): 6.0 to 6.4 min each on 16 vCPUs (Intel Xeon).", "The learned potential PET-OMat, finite-difference Hessian to precondition DFT's relaxation, 4 runs: from 9 s (20 atoms) to 10 s (10 atoms) on 4 vCPUs (AMD EPYC), summing to 39 s.", "VASP, LAK relaxation, 4 runs (spin-polarised): from 5.3 min (10 atoms, 5×5×5 k-mesh, 3 steps) to 22 min (20 atoms, 36 k-points, 5 steps) on 16 vCPUs (AMD EPYC), summing to 54 min.", "VASP, LAK single point with band energies (10 atoms, 5×5×5 k-mesh, bands at 86 k-points, spin-polarised): 9.1 min on 16 vCPUs (AMD EPYC).", "Together these used 26 vCPU-hours."]}}